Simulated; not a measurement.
{"formula": "Cr3Fe4", "space_group": "I4/mmm", "property": "electric field gradients and quadrupole couplings", "method": {"name": "r²SCAN", "program": "dft", "known_error": "In our tests on 74 crystals, none a known magnet or with a U, 83 quadrupole couplings lay typically 10% from the measured ones, but small ones can be far off, and in four salts with nearly degenerate d orbitals Fe's Mössbauer splittings were mostly 1.6 to 3 times too large."}, "notes": ["The gradients are for atoms at rest. Vzz is the tensor's principal value of largest size. A coupling is the size of eQVzz/h, for the isotope's tabulated quadrupole moment Q (Stone, IAEA, INDC(NDS)-0833, 2021). A site's number counts its element's sites in the structure's order.", "The gradients are those of the magnetic state, whose order, uneven filling of the orbitals or slight distortion can give a site a gradient or an asymmetry that the structure's symmetry forbids. Where it makes a site's atoms differ, the largest is given. An NQR line leaves out the hyperfine field of that order, which would split it.", "The remaining notes are on the crystal's structure and ground state.", "r²SCAN puts the magnetic metals Cr, Fe and Co too low in energy beside many of their compounds, so one that has been made can seem unstable, most of all where that element is among its competing phases.", "r²SCAN can give a metal moments that are too large, or that the real one lacks, and can choose the wrong order."], "caution": "Some of these results are doubtful; see the notes after them.", "values": {"sites": {"Cr1": {"Vzz_1e21_V_per_m2": -0.86, "asymmetry": 0.0, "Vzz_axis": "along c (towards a neighbouring Fe)", "isotope": "53Cr", "quadrupole_coupling_size_MHz": 3.1, "highest_NQR_line_MHz": 1.55}, "Cr2": {"Vzz_1e21_V_per_m2": -0.08, "asymmetry": 0.0, "Vzz_axis": "along c", "isotope": "53Cr", "quadrupole_coupling_size_MHz": 0.306, "highest_NQR_line_MHz": 0.153}, "Fe1": {"Vzz_1e21_V_per_m2": 0.13, "asymmetry": 0.0}, "Fe2": {"Vzz_1e21_V_per_m2": -0.47, "asymmetry": 0.0}}}, "structure": {"cell": {"a": 2.919, "c": 20.065}, "sites": [["Cr", "2a", 0, 0, 0], ["Cr", "4e", 0, 0, 0.2864], ["Fe", "4e", 0, 0, 0.1392], ["Fe", "4e", 0, 0, 0.4284]], "relaxed_in": "r²SCAN", "starting_structure": "a calculated one from the Alexandria database"}, "ground_state": {"method": "r²SCAN", "program": "dft", "energy_above_hull_meV_per_atom": 164, "magnetic_order": "antiferromagnetic"}, "notes_on_the_results": {"notes": ["By Löwdin's projections, Cr1's d orbitals hold 5.17 electrons, and dxy + dx²−y² − (dxz + dyz)/2 − dz² is −0.01, with z along the axis of Vzz; Cr2's d orbitals hold 5.11 electrons, and dxy + dx²−y² − (dxz + dyz)/2 − dz² is +0.01, with z along the axis of Vzz. These counts move charge from anions to cations, so they compare only between sites with like neighbours, and to about 0.03 electron. A positive imbalance makes Vzz more positive, but uneven p orbitals, which aren't counted, often outweigh it.", "At Fe1 and Fe2, a coarser mesh of k-points may change the gradient by up to a quarter, or by 0.04 × 10²¹ V/m² where it is small."]}, "run_times": {"this_property": ["r²SCAN single point with electric field gradients, 2 runs (14 atoms, spin-polarised): 29 s (576 k-points) and 42 s (1,156 k-points) on 16 vCPUs (AMD EPYC).", "r²SCAN single point (14 atoms, 576 k-points, spin-polarised): 37 s on 16 vCPUs (AMD EPYC).", "Together these used 29 vCPU-minutes."]}}